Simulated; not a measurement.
{"formula": "Mg2Pd6BAs", "space_group": "P-1", "property": "electric field gradients and quadrupole couplings", "method": {"name": "r²SCAN", "program": "dft", "known_error": "In our tests on 74 crystals, 83 quadrupole couplings of various elements lay typically 10% from the measured ones, and within 25% four times in five, though small ones can be far off."}, "notes": ["The gradients are for atoms at rest. Vzz is the tensor's principal value of largest size. A coupling is the size of eQVzz/h, for the isotope's tabulated quadrupole moment Q (Stone, IAEA, INDC(NDS)-0833, 2021). A site's number counts its element's sites in the structure's order."], "caution": "Some of these results are doubtful; see the notes after them.", "structure": {"cell": {"a": 5.448, "b": 5.68, "c": 5.883, "alpha": 73.18, "beta": 73.31, "gamma": 65.95}, "sites": [["Mg", "2i", 0.2013, 0.312, 0.2822], ["Pd", "2i", 0.1346, 0.8527, 0.321], ["Pd", "2i", 0.2762, 0.6657, 0.8755], ["Pd", "2i", 0.3092, 0.1672, 0.828], ["B", "1a", 0, 0, 0], ["As", "1h", 0.5, 0.5, 0.5]], "relaxed_in": "r²SCAN", "starting_structure": "a calculated one from the Alexandria database"}, "values": {"sites": {"Mg": {"Vzz_1e21_V_per_m2": -1.31, "asymmetry": 0.44, "isotope": "25Mg", "quadrupole_coupling_size_MHz": 6.32, "highest_NQR_line_MHz": 1.83}, "Pd1": {"Vzz_1e21_V_per_m2": null}, "Pd2": {"Vzz_1e21_V_per_m2": null}, "Pd3": {"Vzz_1e21_V_per_m2": null}, "B": {"Vzz_1e21_V_per_m2": 0.16, "asymmetry": 0.83, "isotope": "11B", "quadrupole_coupling_size_MHz": 0.153, "highest_NQR_line_MHz": 0.085}, "As": {"Vzz_1e21_V_per_m2": 6.63, "asymmetry": 0.52, "Vzz_axis": "at 73° to its shortest bond (to Pd)", "isotope": "75As", "quadrupole_coupling_size_MHz": 49.9, "highest_NQR_line_MHz": 26.0}}}, "ground_state": {"method": "r²SCAN", "program": "dft", "energy_above_hull_meV_per_atom": 96, "magnetic_order": "none"}, "notes_on_the_results": {"notes": ["In 10²¹ V/m², Vzz comes out as +4.06 (asymmetry 0.54) at Pd1, +3.29 (asymmetry 0.57) at Pd2 and +3.55 (asymmetry 0.87) at Pd3. That isn't given as a value, since it's what is left of large parts that cancel, on which our codes have disagreed.", "By Löwdin's projections, As's p orbital along the axis of Vzz holds 1.30 electrons, and the two across it 1.27 each on average. These counts move charge from anions to cations, so they compare only between sites with like neighbours, and to about 0.03 electron. In our tests an imbalance of under 0.2 electron followed the gradient poorly.", "At Mg and B, a coarser mesh of k-points may change the gradient by up to a quarter, or by 0.04 × 10²¹ V/m² where it is small.", "Where the asymmetry is near 1, Vzz's sign and axis say little."]}, "run_times": {"this_property": ["r²SCAN single point with electric field gradients, 2 runs (10 atoms): 38 s (1,296 k-points) and 91 s (2,520 k-points) on 16 vCPUs (Intel Xeon).", "r²SCAN single point (10 atoms, 560 k-points): 24 s on 16 vCPUs (Intel Xeon).", "Together these used 41 vCPU-minutes."]}}